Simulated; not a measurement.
{"formula": "CuMgScTe3", "space_group": "P2_1/m", "property": "effective masses", "method": {"name": "r²SCAN+rVV10 without spin–orbit coupling or phonons, as the bare bands' conductivity masses, averaged over each edge's carriers at 300 K", "program": "The DFT code and BoltzTraP2 26.3.1", "known_error": "In our tests against HSE06 with spin–orbit coupling, r²SCAN's mean masses were 8% off for the electrons of 12 semiconductors and 13% off for the holes of nine, which were mostly too light."}, "notes": ["A carrier's mass is the harmonic mean over directions.", "The distance to the next band is the least at one k-point, among the states within 0.1 eV of the edge.", "Spin–orbit coupling on its heavy atoms can change the masses markedly.", "Coordinates of k are in the reciprocal axes of the conventional cell.", "The remaining notes are on the crystal's structure and ground state.", "r²SCAN+rVV10 puts Cu's and Ag's filled d levels too high, so such a compound's gap is typically 0.6 to 1.1 eV too narrow, and can close.", "With spin–orbit coupling a gap in r²SCAN+rVV10 is usually too narrow, so it needn't be nearer the real one than the gap without."], "caution": "Some of these results are doubtful; see the notes after them.", "structure": {"cell": {"a": 7.963, "b": 4.016, "c": 9.65, "beta": 101.85}, "sites": [["Cu", "2e", 0.0738, 0.25, 0.0751], ["Mg", "2e", 0.1995, 0.25, 0.7858], ["Sc", "2e", 0.6761, 0.25, 0.6742], ["Te", "2e", 0.07, 0.25, 0.3452], ["Te", "2e", 0.5953, 0.25, 0.3545], ["Te", "2e", 0.7303, 0.25, 0.9798]], "relaxed_in": "r²SCAN+rVV10", "starting_structure": "a calculated one from the Open Quantum Materials Database"}, "values": {"electron_mass_mₑ": 0.5, "electron_masses_by_direction_mₑ": {"along a": 0.32, "along b": 0.35, "normal to the ab plane": 18}, "electron_density_of_states_mass_mₑ": 0.91, "effective_density_of_conduction_states_at_300_K_per_cm3": 2.2e+19, "conduction_bottom_at": "zone-boundary point k = (0, 0, 0.5)", "distance_to_the_next_conduction_band_eV": 0.25, "hole_mass_mₑ": 0.5, "hole_masses_by_direction_mₑ": {"along b": 0.18, "at 16° from the normal to the bc plane": 2.9, "at 16° from c": 4.4}, "hole_density_of_states_mass_mₑ": 2.1, "effective_density_of_valence_states_at_300_K_per_cm3": 7.9e+19, "valence_top_at": "Γ", "distance_to_the_next_valence_band_eV": 0.08}, "ground_state": {"method": "r²SCAN+rVV10", "program": "dft", "energy_above_hull_meV_per_atom": 78, "magnetic_order": "none"}, "notes_on_the_results": {"notes": ["The valence band comes within 0.02 eV of its top at the zone-boundary point k = (0, 0, 0.5) too.", "HSE06 puts the valence top at zone-boundary point k = (0.5, 0, −0.5), so the holes' masses may differ from these."]}, "run_times": {"this_property": ["r²SCAN+rVV10 single point with band energies, 6 runs (12 atoms, 84 k-points): from 12 s (bands at 56 k-points) to 22 s (bands at 320 k-points) on 16 vCPUs (AMD EPYC), summing to 1.9 min.", "r²SCAN+rVV10 single point with band energies (12 atoms, 84 k-points, bands at 1 k-point): 15 s on 4 vCPUs (AMD EPYC).", "BoltzTraP2, band interpolation and Boltzmann transport (12 atoms, 5 bands, 795 irreducible k-points): 29 s on 4 vCPUs (AMD EPYC).", "Together these used 33 vCPU-minutes."]}}